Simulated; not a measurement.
{"title": "β-hydride elimination, on α-cristobalite SiO₂(101) with 4.9 single silanols per nm²: first Hf(NEt₂)₄ binds at O–H and loses NEt₂ as HNEt₂; and in this step the grafted group's NEt₂ gives a hydrogen to the central atom and leaves", "sort": "β-hydride elimination", "process": "Steps of this sort occur in a precursor's thermal decomposition, as in chemical vapour deposition. These molecules and this surface are one of many combinations that were calculated for comparison, and need not be a working process.", "equation": "O–Hf(NEt₂)₃* → O–HfH(NEt₂)₂* + EtN=CHMe", "notation": "A star marks what is bound to the surface. The atoms before a grafted atom count the surface's hydrogens that its ligands have taken, and it may be bonded to more. NEt₂ is diethylamido.", "surface": "α-cristobalite SiO₂(101) with 4.9 single silanols per nm², carrying the product of O–H* + Hf(NEt₂)₄ → O–Hf(NEt₂)₃* + HNEt₂. Its Hf atom is bonded to one O and one OH of the face's own", "molecules": ["Hf(NEt₂)₄, tetrakis(diethylamido)hafnium"], "series": [{"series": "on α-cristobalite SiO₂(101) with 4.9 single silanols per nm²: first M(NEt₂)₄ binds at O–H and loses NEt₂ as HNEt₂; and in this step the grafted group's NEt₂ gives a hydrogen to the central atom and leaves", "what_changes": "the central atom M", "here": "Hf"}, {"series": "on α-cristobalite SiO₂(101) with 4.9 single silanols per nm²: first HfL₄ binds at O–H and loses L as HL; and in this step the grafted group's L gives a hydrogen to the central atom and leaves", "what_changes": "the ligand L", "here": "NEt₂"}], "method": {"slab": "The slab was cut from the bulk crystal, with two sheets of tetrahedra. Its lowest layers are held at the bulk's places, and their cut bonds are capped with H. Its top was annealed with the learned potential PET-MAD-S 1.6, and r²SCAN+rVV10 then chose among several forms. The cell has r²SCAN+rVV10's own lattice constants. For this record DFT relaxed all but the 40 held atoms of the slab's 157 (HfSi₃₂C₁₂H₄₅N₃O₆₄), in a periodic cell of 12.86 by 12.86 Å at 99° (1.63 nm²) that is 27.5 Å high.", "dft": "Plane-wave PAW DFT in our DFT code, with a cutoff of 540 eV (around which the plane waves fade out), the Γ point alone, Gaussian smearing of 0.01 eV and a dipole correction. Each gas is one molecule in a box, at the same cutoff. Structures were converged on r²SCAN+rVV10's own forces, to 0.03 eV/Å unless a doubt says otherwise, by our optimiser, in which a learned potential only chooses the next point. Each energy is then a single point with a search for lower electronic states, magnetic ones included. The values in HSE06-D3(BJ), rev-vdW-DF2, RPBE and ωB97M-V are such single points on r²SCAN+rVV10's structures, and not those methods' own minima or saddles. RPBE has no dispersion term, so can put a state that dispersion binds, as it does a large adsorbed molecule, far too high. The values on a finer k-mesh are single points on the same structures. VASP 6.6.1 repeated r²SCAN+rVV10's single points, with its own PAW datasets and a cutoff of 600 eV.", "search": "Paths were searched with the potential PET-MAD (PET-MAD-S 1.6, learned from r²SCAN without spin), with D3(BJ) added. From 6 choices of reacting atoms it relaxed 301 poses with the bonds half made, tried to climb from 49 of them to saddles, and drove the bonds from 20 other starts, and found 20 paths, repeats included. A second learned potential made 160 further searches for saddles. 5 of the lowest paths were then tried in DFT. The record gives one that runs downhill from the gas if there is one, and otherwise the lowest, preferring those without side reactions. Each saddle has a negative curvature in DFT, and was followed down on both sides. A lower path, or another reaction altogether, may exist.", "zero_point_terms": "They are harmonic, from the vibrations of 17 atoms at and around the reacting bonds, with all the others held. Each is for r²SCAN+rVV10's own states, and needn't suit a method whose value is between others. None is given for a value whose free molecule isn't wholly among those atoms.", "warnings": "The optimiser's points go through the program's interface for dynamics, which can warn of a trajectory's energy whenever the search jumps to an unrelated structure. A real change of electronic state at a given structure shows against its single point, and is then listed as a doubt."}, "known_errors": ["This sort of step hasn't been checked against measurements. Where 17 of our saddles' energies from the gas were set against experiments, mostly for small molecules on silicon and metals, r²SCAN+rVV10 was off by 0.38 eV on average (70% of their mean size), and too low in 16. On the same structures the error was 0.30 eV (55%) in rev-vdW-DF2, 0.28 eV (51%) in RPBE.", "In 97 random steps of this kind, searched with one potential, a second search with twice the tries found a path more than 0.1 eV lower, or one with no barrier, in 16, where barriers averaged 0.9 eV. Three slower ones hadn't ended, and neither search can find a mechanism that wasn't among its routes.", "On our structures, mostly of non-metals, VASP's single points repeated 133 of r²SCAN+rVV10's barriers to 0.008 eV on average (1% of their mean size), and 159 reaction energies to 0.012 eV (1%). A finer k-mesh moved such values by under 0.01 eV on average (under 1%), and by 0.17 eV at most.", "Energies are electronic ones, extrapolated to no smearing, with no zero-point, thermal or entropy terms and no spin–orbit coupling. They hold for this slab and coverage, and the slab's size wasn't varied for this case."], "doubts": ["Some of these results are doubtful; see the notes after them."], "reacting_bonds": {"site_and_mechanism": "from a CH₂ bonded to one C and one N", "bonds_to_form": ["Hf112–H154"], "bonds_to_break": ["C146–H154"], "bonds_free_to_break_or_stay": ["Hf112–N145"]}, "outcome": "One saddle was found on the path.", "values": [{"quantity": "barrier", "definition": "The energy of the saddle less that of the surface before the step.", "eV": {"r²SCAN+rVV10": 1.86, "HSE06-D3(BJ)": 1.85, "rev-vdW-DF2": 1.77, "RPBE": 1.63, "ωB97M-V": 2.02, "r²SCAN+rVV10 on a finer k-mesh": 1.86, "r²SCAN+rVV10 in VASP": 1.85}, "agreement": "The slab's 4 methods with dispersion span 0.25 eV, or 13% of r²SCAN+rVV10's value.", "zero_point_term_to_add_eV": {"r²SCAN+rVV10": -0.15}}, {"quantity": "reverse barrier, with further reactions", "definition": "The energy of the saddle less that of the path's end. It isn't that of the equation as written, since other bonds have changed too (in the path's end, N115–H154 formed).", "eV": {"r²SCAN+rVV10": 0.15, "HSE06-D3(BJ)": 0.22, "rev-vdW-DF2": 0.13, "RPBE": 0.26, "ωB97M-V": 0.33, "r²SCAN+rVV10 on a finer k-mesh": 0.15, "r²SCAN+rVV10 in VASP": 0.15}, "agreement": "The slab's 4 methods with dispersion span 0.20 eV, or 133% of r²SCAN+rVV10's value.", "zero_point_term_to_add_eV": {"r²SCAN+rVV10": -0.11}}, {"quantity": "largest rise, with further reactions", "definition": "Each method's own largest rise from one state to a later one, between the reactants and the products, among the states that it calculated. In r²SCAN+rVV10 it's from the surface before the step to the products apart. It isn't that of the equation as written, since other bonds have changed too (in the surface after the step, N115–H154 formed).", "eV": null, "withheld_because": ["The surface after the step isn't the equation's product, since Hf112–H154 parted again as it relaxed."]}, {"quantity": "reaction energy, with further reactions", "definition": "The energy of the products apart less that of the surface before the step. It's negative where the step releases energy. The surface after was relaxed from this path's end, and may not be in its lowest form. It isn't that of the equation as written, since other bonds have changed too (in the surface after the step, N115–H154 formed).", "eV": null, "withheld_because": ["The surface after the step isn't the equation's product, since Hf112–H154 parted again as it relaxed."]}, {"quantity": "reaction energy to the lowest product found", "definition": "The same equation's energy, to the lowest product of a separate search over sites and conformers, which a learned potential proposed and DFT relaxed. No path to that product was calculated. This case's series take this value. Its route or site, before it relaxed: from a CH₂ bonded to one C and one N. In it Hf112 is bonded to H123, O98, N130, N145, O104 and C146; H123 is bonded to Hf112.", "eV": {"r²SCAN+rVV10": 2.16, "HSE06-D3(BJ)": 2.13, "rev-vdW-DF2": 1.94, "RPBE": 0.67, "ωB97M-V": 2.17, "r²SCAN+rVV10 on a finer k-mesh": 2.16, "r²SCAN+rVV10 in VASP": 2.18}, "agreement": "The slab's 4 methods with dispersion agree on the sign, and span 0.23 eV, or 11% of r²SCAN+rVV10's value. RPBE, without dispersion, has the same sign as r²SCAN+rVV10."}, {"quantity": "reaction energy before anything leaves, with further reactions", "definition": "The energy of the path's end less that of the surface before the step. It isn't that of the equation as written, since other bonds have changed too (in the path's end, N115–H154 formed).", "eV": {"r²SCAN+rVV10": 1.7, "HSE06-D3(BJ)": 1.63, "rev-vdW-DF2": 1.64, "RPBE": 1.37, "ωB97M-V": 1.69, "r²SCAN+rVV10 on a finer k-mesh": 1.7, "r²SCAN+rVV10 in VASP": 1.7}, "agreement": "The slab's 4 methods with dispersion agree on the sign, and span 0.07 eV, or 4% of r²SCAN+rVV10's value. RPBE, without dispersion, has the same sign as r²SCAN+rVV10.", "zero_point_term_to_add_eV": {"r²SCAN+rVV10": -0.04}}, {"quantity": "desorption energy of what leaves, with further reactions", "definition": "The energy of the products apart less that of the path's end. It includes the surface's relaxation afterwards, and no barrier to it was searched for. It isn't that of the equation as written, since other bonds have changed too (in the surface after the step, N115–H154 formed; in the path's end, N115–H154 formed).", "eV": null, "withheld_because": ["The surface after the step isn't the equation's product, since Hf112–H154 parted again as it relaxed."]}], "rate_constants": {"about": "log₁₀ of rates in s⁻¹ over one saddle at one site, by harmonic transition-state theory. Each takes its method's energies, and r²SCAN+rVV10's quantum vibrations of the atoms that the zero-point terms cover, with those under 50 cm⁻¹ raised to that. The spread is that of the methods with dispersion. It isn't the whole error, since tunnelling, other paths, anharmonic motion and the other atoms' entropy are left out. None is given where a barrier is too low for the theory, or from a molecule that the method binds by under 3kT. They haven't been checked against measurements, and aren't rates of growth or etching.", "tables": [{"of": "From the surface before the step over the saddle. The products lie above this saddle, so the whole step can be far slower.", "rates": [{"celsius": 100, "log10_per_second": {"r²SCAN+rVV10": -10.6, "HSE06-D3(BJ)": -10.6, "rev-vdW-DF2": -9.5, "RPBE": -7.6, "ωB97M-V": -12.8}, "spread_in_decades": 3.3}, {"celsius": 200, "log10_per_second": {"r²SCAN+rVV10": -5.7, "HSE06-D3(BJ)": -5.7, "rev-vdW-DF2": -4.8, "RPBE": -3.3, "ωB97M-V": -7.4}, "spread_in_decades": 2.6}, {"celsius": 300, "log10_per_second": {"r²SCAN+rVV10": -2.5, "HSE06-D3(BJ)": -2.4, "rev-vdW-DF2": -1.7, "RPBE": -0.5, "ωB97M-V": -3.9}, "spread_in_decades": 2.2}, {"celsius": 400, "log10_per_second": {"r²SCAN+rVV10": -0.2, "HSE06-D3(BJ)": -0.2, "rev-vdW-DF2": 0.4, "RPBE": 1.4, "ωB97M-V": -1.4}, "spread_in_decades": 1.8}]}]}, "states": {"about": "All of these are r²SCAN+rVV10's, unless a key names another method. An atom's number is its place in the cell, and a bonded neighbour is any atom within about 1.3 times the sum of the covalent radii, which at a saddle can be a mere contact. Energies count from the surface before the step, with any arriving gas far away. An imaginary wavenumber is from DFT's curvature along a direction that the optimiser's model gave, so its size is a lower limit. Stiff vibrations are the harmonic ones above 1300 cm⁻¹, of the atoms around the reacting bonds alone. A slab's gap and edges are those of the whole thin slab at its k-points, surface states and underside included, so they aren't the material's own. Where a molecule has no bound empty level, its LUMO is a state of its box. The dipole is the whole cell's, and is positive where its positive end is on top.", "in_order": [{"state": "the surface before the step", "is": "a minimum", "energy_eV": 0.0, "lengths_Å": {"Hf112–H154": 2.95, "C146–H154": 1.1, "Hf112–N145": 2.05}, "bonded_neighbours_Å": {"Hf112": "O98 1.99, O104 2.52, N130 2.02, N145 2.05, N115 2.12", "N145": "C144 1.46, C146 1.46, Hf112 2.05", "C146": "H154 1.10, H153 1.10, N145 1.46, C147 1.53", "H154": "C146 1.10"}, "bader_charges_e": {"Hf112": 2.51, "N145": -1.27, "C146": 0.4, "H154": -0.02}, "gap_eV": {"r²SCAN+rVV10": 3.78, "HSE06-D3(BJ)": 4.58}, "band_edges_from_the_vacuum_eV": {"r²SCAN+rVV10": {"highest_filled": -4.93, "lowest_empty": -1.16}, "HSE06-D3(BJ)": {"highest_filled": -5.55, "lowest_empty": -0.97}}, "dipole_e_Å": 0.32}, {"state": "the path's start", "is": "a minimum", "energy_eV": 0.0, "lengths_Å": {"Hf112–H154": 2.94, "C146–H154": 1.1, "Hf112–N145": 2.05}}, {"state": "the saddle", "is": "a saddle", "energy_eV": 1.86, "lengths_Å": {"Hf112–H154": 2.04, "C146–H154": 1.68, "Hf112–N145": 1.97}, "angles_deg": {"C146–H154–Hf112": 78, "N145–Hf112–H154": 82}, "imaginary_wavenumber_per_cm": 1077, "bonded_neighbours_Å": {"Hf112": "N145 1.97, N130 2.02, N115 2.31, O98 2.01, O104 2.53, H154 2.04, C146 2.35", "N145": "C144 1.44, C146 1.46, Hf112 1.97", "C146": "H153 1.11, N145 1.46, C147 1.52, Hf112 2.35", "H154": "N115 1.26, Hf112 2.04"}, "bader_charges_e": {"Hf112": 2.45, "N145": -1.27, "C146": 0.02, "H154": 0.32}, "gap_eV": {"r²SCAN+rVV10": 3.32, "HSE06-D3(BJ)": 4.07}, "dipole_e_Å": 0.19, "other_bonds_since_the_reactants": "Hf112–C146 and N115–H154 formed"}, {"state": "the path's end", "is": "a minimum", "energy_eV": 1.7, "lengths_Å": {"Hf112–H154": 2.33, "C146–H154": 2.25, "Hf112–N145": 1.97}, "bonded_neighbours_Å": {"Hf112": "N145 1.97, N130 2.02, N115 2.43, O98 2.04, O104 2.52, C146 2.28, H154 2.33", "N145": "C144 1.44, C146 1.46, Hf112 1.97", "C146": "H153 1.11, N145 1.46, C147 1.52, Hf112 2.28", "H154": "N115 1.04, Hf112 2.33"}, "bader_charges_e": {"Hf112": 2.41, "N145": -1.28, "C146": -0.04, "H154": 0.39}, "gap_eV": {"r²SCAN+rVV10": 3.06, "HSE06-D3(BJ)": 3.81}, "dipole_e_Å": 0.17, "other_bonds_since_the_reactants": "Hf112–C146 and N115–H154 formed"}, {"state": "the surface after the step", "is": "a minimum", "lengths_Å": {"Hf112–H154": 2.78}, "stiff_vibrations_per_cm": [1373, 3365, 3648], "bonded_neighbours_Å": {"Hf112": "O98 1.97, O104 2.45, N130 2.01, N115 2.35", "H154": "N115 1.02"}, "bader_charges_e": {"Hf112": 1.63, "H154": 0.35}, "gap_eV": {"r²SCAN+rVV10": 1.82, "HSE06-D3(BJ)": 2.14}, "band_edges_from_the_vacuum_eV": {"r²SCAN+rVV10": {"highest_filled": -2.75, "lowest_empty": -0.93}, "HSE06-D3(BJ)": {"highest_filled": -2.96, "lowest_empty": -0.82}}, "dipole_e_Å": 0.57, "other_bonds_since_the_reactants": "N115–H154 formed"}, {"state": "the leaving gas", "is": "a molecule of C₄H₉N", "bonded_neighbours_Å": {"N145": "C146 1.26, C144 1.45", "C146": "H153 1.10, N145 1.26, C147 1.49"}, "bader_charges_e": {"N145": -1.23, "C146": 0.78}, "homo_lumo_gap_eV": {"r²SCAN+rVV10": 5.18, "HSE06-D3(BJ)": 6.32}}]}, "structures": {"about": "Positions in Å of the reacting groups and the atoms that hold them, with the vacuum along +z. The slab is periodic in its plane, so two bonded atoms may be printed a cell apart. The minima and saddles are r²SCAN+rVV10's.", "the path's start": "O98 1.58 11.28 13.81; O104 4.59 11.70 14.19; Hf112 2.46 11.70 15.55; N115 2.83 13.76 15.89; N130 0.81 11.54 16.69; C143 2.28 8.45 15.65; C144 3.36 8.90 16.62; N145 3.63 10.32 16.51; C146 4.73 10.77 17.37; C147 6.12 10.30 16.95; H148 1.34 8.97 15.82; H149 2.10 7.38 15.74; H150 2.60 8.65 14.63; H151 3.05 8.66 17.66; H152 4.26 8.31 16.43; H153 4.54 10.43 18.41; H154 4.73 11.86 17.41; H155 6.87 10.62 17.67; H156 6.40 10.72 15.98; H157 6.18 9.21 16.88", "the saddle": "O98 1.56 11.27 13.80; O104 4.57 11.73 14.20; Hf112 2.44 11.69 15.56; N115 3.10 13.82 16.11; N130 0.78 11.62 16.72; C143 2.53 8.02 16.05; C144 3.51 8.86 16.85; N145 3.45 10.24 16.43; C146 4.06 11.32 17.21; C147 5.58 11.28 17.28; H148 1.51 8.39 16.18; H149 2.57 6.97 16.34; H150 2.78 8.09 14.98; H151 3.27 8.80 17.93; H152 4.52 8.46 16.74; H153 3.66 11.33 18.24; H154 3.69 12.86 16.67; H155 5.97 12.13 17.85; H156 6.05 11.31 16.30; H157 5.94 10.37 17.78", "the path's end": "O98 1.60 11.27 13.83; O104 4.58 11.70 14.20; Hf112 2.51 11.52 15.63; N115 3.19 13.77 16.23; N130 0.86 11.51 16.80; C143 2.39 7.77 15.82; C144 3.39 8.52 16.67; N145 3.43 9.91 16.31; C146 4.13 10.91 17.12; C147 5.65 10.83 17.10; H148 1.38 8.19 15.94; H149 2.35 6.71 16.08; H150 2.66 7.85 14.77; H151 3.13 8.43 17.74; H152 4.38 8.06 16.56; H153 3.80 10.85 18.18; H154 3.79 13.11 16.76; H155 6.09 11.60 17.73; H156 6.08 10.97 16.10; H157 6.03 9.86 17.47"}, "notes_on_the_results": {"doubts": ["By the path's end, N115–H154 formed too. The equation doesn't show that, and the energies include it."]}, "run_times": ["search for the lowest product with the learned potential PET-MAD and D3(BJ), 2 runs (157 to 173 atoms): 833 to 1,316 s each on 16 vCPUs (AMD EPYC).", "first guesses at the step's saddles with the learned potential PET-MAD and D3(BJ), 2 runs (157 to 173 atoms): 628 to 710 s each on 16 vCPUs (AMD EPYC, Intel Xeon).", "relaxations with a learned potential, and not DFT, 2 runs (143 to 157 atoms): 18 to 65 s each on one shared H100.", "checks of the proposed structures with the learned potential PET-MAD and D3(BJ), 3 runs (157 to 173 atoms): 97 to 336 s each on 8 vCPUs (AMD EPYC).", "r²SCAN+rVV10 relaxation in our DFT code, with the learned potential PET-MAD choosing the steps, 11 runs (112 to 157 atoms): 40 to 181 s each on 16 vCPUs (AMD EPYC, AMD EPYC 9755, AMD EPYC 9R45, Intel Xeon).", "r²SCAN+rVV10 single point in our DFT code, with a search for lower electronic states, 16 runs (112 to 157 atoms): 43 to 760 s each on 16 vCPUs (AMD EPYC, Intel Xeon, Intel Xeon 6975P-C).", "r²SCAN+rVV10 relaxation of a molecule in our DFT code, with the learned potential PET-MAD choosing the steps (61 atoms): 201 s on 16 vCPUs (AMD EPYC).", "r²SCAN+rVV10 single point of a molecule in our DFT code, with a search for lower electronic states (61 atoms): 147 s on 16 vCPUs (AMD EPYC).", "search for the step's paths with the learned potential PET-MAD and D3(BJ) (157 atoms): 6,545 s on 16 vCPUs (AMD EPYC).", "searches for saddles and their ends with a learned potential, and not DFT, 3 runs (157 atoms): 6 to 137 s each on one shared H100.", "r²SCAN+rVV10 search for saddles and their ends in our DFT code, with the learned potential PET-MAD choosing the steps (157 atoms): 1,244 s on 16 vCPUs (AMD EPYC).", "r²SCAN+rVV10 relaxation of a molecule in our DFT code, with the learned potential PET-MAD choosing the steps (14 atoms): 88 s on 8 vCPUs (Intel Xeon).", "r²SCAN+rVV10 single point of a molecule in our DFT code, with a search for lower electronic states, 2 runs (14 atoms): 120 to 150 s each on 8 vCPUs (AMD EPYC 9755, Intel Xeon).", "rev-vdW-DF2 single point in our DFT code, with a search for lower electronic states, 2 runs (143 to 157 atoms): 61 to 160 s each on 16 vCPUs (AMD EPYC, AMD EPYC 9755).", "RPBE single point in our DFT code, with a search for lower electronic states, 2 runs (143 to 157 atoms): 36 to 80 s each on 16 vCPUs (AMD EPYC, Intel Xeon).", "HSE06-D3(BJ) single point in our DFT code, with a search for lower electronic states, 2 runs (143 to 157 atoms): 480 to 1,046 s each on 16 vCPUs (AMD EPYC 9755, Intel Xeon).", "ωB97M-V single point in our DFT code, with a search for lower electronic states, 2 runs (143 to 157 atoms): 661 to 1,971 s each on 16 vCPUs (AMD EPYC, Intel Xeon).", "rev-vdW-DF2 single point of a molecule in our DFT code, with a search for lower electronic states (14 atoms): 65 s on 8 vCPUs (Intel Xeon).", "RPBE single point of a molecule in our DFT code, with a search for lower electronic states (14 atoms): 51 s on 8 vCPUs (Intel Xeon).", "HSE06-D3(BJ) single point of a molecule in our DFT code, with a search for lower electronic states (14 atoms): 99 s on 8 vCPUs (Intel Xeon).", "ωB97M-V single point of a molecule in our DFT code, with a search for lower electronic states (14 atoms): 133 s on 8 vCPUs (Intel Xeon).", "rev-vdW-DF2 single points on 3 structures in our DFT code, with a search for lower electronic states (157 atoms): 305 s on 16 vCPUs (AMD EPYC).", "RPBE single points on 3 structures in our DFT code, with a search for lower electronic states (157 atoms): 294 s on 16 vCPUs (Intel Xeon).", "HSE06-D3(BJ) single points on 3 structures in our DFT code, with a search for lower electronic states (157 atoms): 886 s on 16 vCPUs (AMD EPYC).", "a run of our DFT code that needed more memory (143 atoms): 533 s on 16 vCPUs (AMD EPYC).", "ωB97M-V single points on 3 structures in our DFT code, with a search for lower electronic states (157 atoms): 3,370 s on 32 vCPUs (AMD EPYC 9755).", "r²SCAN+rVV10 single points on 3 structures in our DFT code, with a search for lower electronic states (157 atoms): 1,330 s on 16 vCPUs (Intel Xeon).", "r²SCAN+rVV10 force constants by finite differences in our DFT code, 4 runs (143 to 157 atoms): 439 to 2,586 s each on 16 vCPUs (AMD EPYC, Intel Xeon).", "r²SCAN+rVV10 force constants by finite differences in our DFT code (14 atoms): 622 s on 8 vCPUs (Intel Xeon)."]}